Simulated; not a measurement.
{"formula": "Sc4Au5Al", "space_group": "P4/mmm", "property": "relaxed structure and formation energy", "method": {"name": "r²SCAN", "program": "our DFT code", "known_error": "On alloys and other crystals with few anions or none in our tests, it missed measured formation enthalpies by 0.05 eV per atom and volumes by 1.5% on average. Its competing phases and elements may have used any of our builds. Put on one zero, their energies agreed within 0.13 meV per atom in nine of ten, but about one magnetic run in fifty ended in another state."}, "notes": ["A learned potential took the relaxation's first steps, and DFT finished it. No distortion of lower symmetry was looked for, except any that an order of spins or orbitals brings, so the crystal may be unstable against one.", "The values with spin–orbit coupling rest on a further run, with no atom moved. All the others leave it out. In our tests on six compounds, our DFT code and VASP differed by 0.01 eV per atom on average in the coupling's effect on the formation energy.", "The hull is built from a list of measured and predicted phases of these elements, in the same method. Most of those were relaxed by a learned potential and then loosely by DFT, which in a few left the potential's cell as it was.", "In our tests the cohesive energies of 22 transition metals missed by 0.4 eV per atom on average, and a compound carries its elements' errors in proportion.", "The states at the Fermi level are averaged over about 0.1 eV.", "A label such as Sc1 counts that element's sites, in the structure's order.", "The formation energy is relative to hcp Sc (ferromagnetic in r²SCAN, unlike the real metal; the moments lower that metal by about 40 meV per Sc atom), fcc Au and fcc Al.", "Our list of phases has no other structure of this formula, so none was compared."], "values": {"formation_energy_eV_per_atom": -0.763, "energy_above_hull_meV_per_atom": 90, "cohesive_energy_eV_per_atom": 4.44, "band_gap_eV": 0.0, "states_at_fermi_level_per_eV_per_atom": 0.58, "unenhanced_sommerfeld_coefficient_mJ_per_K2_per_mol_of_atoms": 1.38, "density_g_per_cm3": 10.57, "volume_Å3_per_atom": 18.72, "magnetic_order": "none", "formation_energy_with_spin_orbit_eV_per_atom": -0.793, "band_gap_with_spin_orbit_eV": 0.0, "states_at_fermi_level_with_spin_orbit_per_eV_per_atom": 0.55, "dimensions_of_bonding": 3, "is_polar": false, "nearest_neighbours_Å": {"Au–Al": 2.82, "Sc–Au": 2.9}, "neighbours": {"Sc1": "8 Au at 2.92 Å and 6 Sc (4 at 3.36, 1 at 3.41 and 1 at 3.43 Å)", "Sc2": "8 Au (4 at 2.90 and 4 at 2.93 Å), 1 Al at 3.18 Å and 5 Sc (4 at 3.36 and 1 at 3.43 Å)", "Au1": "8 Sc at 2.92 Å and 6 Au (4 at 3.36 and 2 at 3.41 Å)", "Au2": "8 Sc (4 at 2.92 and 4 at 2.93 Å) and 6 Au (4 at 3.36, 1 at 3.38 and 1 at 3.41 Å)", "Au3": "4 Al at 2.82 Å, 4 Sc at 2.90 Å and 6 Au (1 at 3.04, 4 at 3.36 and 1 at 3.38 Å)", "Al": "8 Au at 2.82 Å and 2 Sc at 3.18 Å"}, "shortest_distances_of_other_pairs_Å": {"Al–Al": 3.36}, "lowest_mixture_of_other_formulas": [{"formula": "ScAu", "space_group": "Cmcm", "share_of_atoms": 0.4, "formation_energy_eV_per_atom": -0.86, "structure_is_by_analogy": true}, {"formula": "ScAu2", "space_group": "I4/mmm", "share_of_atoms": 0.3, "formation_energy_eV_per_atom": -0.874, "structure_is_from": "the Materials Project"}, {"formula": "ScAuAl", "space_group": "P-62c", "share_of_atoms": 0.3, "formation_energy_eV_per_atom": -0.824, "structure_is_from": "the Materials Project"}], "energy_above_that_mixture_meV_per_atom": 90}, "structure": {"cell": {"a": 3.356, "c": 16.62}, "sites": [["Sc", "2g", 0, 0, 0.1026], ["Sc", "2g", 0, 0, 0.3087], ["Au", "1c", 0.5, 0.5, 0], ["Au", "2h", 0.5, 0.5, 0.2051], ["Au", "2h", 0.5, 0.5, 0.4087], ["Al", "1b", 0, 0, 0.5]], "relaxed_in": "r²SCAN", "before_relaxation": {"source": "a calculated one from the Alexandria database", "space_group": "P4/mmm", "cell": {"a": 3.383, "c": 16.699}, "sites": [["Sc", "2g", 0, 0, 0.1029], ["Sc", "2g", 0, 0, 0.3086], ["Au", "1c", 0.5, 0.5, 0], ["Au", "2h", 0.5, 0.5, 0.2048], ["Au", "2h", 0.5, 0.5, 0.4075], ["Al", "1b", 0, 0, 0.5]]}}, "notes_on_the_results": {"notes": ["The ScAu in the mixture lies 5 meV per atom below a measured form, which is in space group Pm-3m (COD 1510291).", "No lower state came from starting with parallel or opposed spins."]}, "run_times": {"relaxation_and_ground_state": ["The learned potential PET-MAD, first guess at the structure, which DFT may not use (10 atoms): 12 s on 4 vCPUs (Intel Xeon).", "Our DFT code, r²SCAN single point, 9 runs (10 atoms): from 10 s (256 k-points, light settings) to 24 s (256 k-points, spin-polarised, light settings) on 4 vCPUs (AMD EPYC), summing to 2.7 min.", "Our DFT code, r²SCAN single point, 2 runs (20 atoms, 128 k-points, spin-polarised, light settings): 15 to 35 s each on 16 vCPUs (Intel Xeon).", "Our DFT code, r²SCAN relaxation (10 atoms, 256 k-points, 4 steps): 11 s on 16 vCPUs (Intel Xeon).", "Our DFT code, r²SCAN single point with band energies (10 atoms, 288 k-points, bands at 141 k-points): 11 s on 16 vCPUs (AMD EPYC).", "Our DFT code, r²SCAN single point with density of states (10 atoms, 98 k-points, 784-point k-mesh for the density of states): 13 s on 4 vCPUs (AMD EPYC).", "Our DFT code, r²SCAN+SOC single point with density of states (10 atoms, 98 k-points, 784-point k-mesh for the density of states): 17 s on 16 vCPUs (AMD EPYC).", "Together these used 36 vCPU-minutes."]}}